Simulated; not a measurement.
{"formula": "CaSnO3", "space_group": "Imma", "property": "lattice thermal conductivity", "of": {"temperature_K": 300}, "method": {"name": "harmonic phonons by finite displacements in r²SCAN", "program": "Our DFT code for the forces and phonopy 4.13 for the interpolation, with our own scripts for the force constants and sums", "known_error": "In our tests of r²SCAN, 11 of 136 crystals with a measured structure had an imaginary mode, and in 7 crystals whose lowest mode was at 20i to 73i cm⁻¹, VASP's lay within 9 cm⁻¹ of it."}, "notes": ["Wavevectors q are in the reciprocal axes of the conventional cell. After ≡ comes the shortest equivalent one.", "The values leave out spin–orbit coupling.", "The remaining notes are on the crystal's structure and ground state.", "The gap in r²SCAN is typically 20 to 30% too narrow, by our tests."], "caution": "Some of these results are doubtful; see the notes after them.", "structure": {"cell": {"a": 5.64, "b": 7.916, "c": 5.608}, "sites": [["Ca", "4e", 0, 0.25, 0.4782], ["Sn", "4a", 0, 0, 0], ["O", "4e", 0, 0.25, 0.8907], ["O", "8g", 0.25, 0.0618, 0.25]], "relaxed_in": "r²SCAN", "starting_structure": "a calculated one from the Open Quantum Materials Database"}, "values": {"conductivity_W_per_m_K": null}, "ground_state": {"method": "r²SCAN", "program": "our DFT code", "energy_above_hull_meV_per_atom": 30, "magnetic_order": "none"}, "notes_on_the_results": {"notes": ["No conductivity was calculated, since the Boltzmann equation needs every phonon to be real.", "There are imaginary modes at 2 of the 5 wavevectors that were calculated. The lowest calculated mode is 135i cm⁻¹ at the zone-boundary point q = (0, 0, 1) ≡ (0, 1, 0). It has 64% of its kinetic energy on O and 36% on Ca. O moves furthest. So the crystal would distort at 0 K, unless zero-point motion prevents it. Heat can make such a structure stable, which harmonic phonons can't show.", "The remaining notes are on the crystal's structure and ground state.", "The crystal lies 30 meV per atom above another structure of this formula, a measured one (COD 9015404) in space group Pnma."]}, "run_times": {"this_property": ["Our DFT code, r²SCAN single point, 13 runs (10 atoms, 128 k-points): 13 to 22 s each on 4 vCPUs (AMD EPYC), summing to 4.0 min.", "Our DFT code, r²SCAN single point, 33 runs (20 atoms, 64 k-points): 6 to 14 s each on 16 vCPUs (AMD EPYC), summing to 5.6 min.", "Our DFT code, r²SCAN DFPT permittivity and Born charges with their ground state (10 atoms, 4×4×4 k-mesh, further k-points of its own for the field's response): 27 s on 4 vCPUs (AMD EPYC).", "phonopy, phonon spectrum and thermal properties from given force constants (10 atoms): 3 s on 4 vCPUs (Intel Xeon).", "phonopy, phonon density of states from given force constants (10 atoms): 2 s on 4 vCPUs (Intel Xeon).", "Together these used 1.8 vCPU-hours."]}}